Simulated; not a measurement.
{"formula": "WTe2", "space_group": "P6_3/mmc", "property": "band gap under pressure", "method": {"name": "r²SCAN+rVV10, from cells of slightly less and more volume with the shape and atoms relaxed, at 0 K", "program": "dft", "known_error": "In our tests of r²SCAN on nine mostly stiff crystals without moments, the gap's dE/d ln V was on average 1.0 eV from the measured one and its dE/dP 7 meV per GPa, though a soft crystal's error per GPa can be many times that."}, "notes": ["Its molecules, chains or layers are only weakly bound to one another, so the modulus, and any slope per GPa, is rough.", "The slopes leave out spin–orbit coupling, which can change them.", "The remaining notes are on the crystal's structure and ground state.", "A real form can lie above another if it is made at high pressure or temperature. DFT can also misrank two forms, as r²SCAN puts rutile above anatase, and hcp Co above bcc.", "Without spin–orbit coupling, a narrow gap in r²SCAN+rVV10 of a compound of Sb, Te, Hg or Tl can be too wide as well as too narrow.", "With spin–orbit coupling a gap in r²SCAN+rVV10 is usually too narrow, so it needn't be nearer the real one than the gap without."], "caution": "Some of these results are doubtful; see the notes after them.", "structure": {"cell": {"a": 3.539, "c": 14.211}, "sites": [["W", "2c", "1/3", "2/3", 0.25], ["Te", "4f", "1/3", "2/3", 0.6234]], "relaxed_in": "r²SCAN+rVV10", "starting_structure": "a calculated one from the Materials Project"}, "values": {"gap_slope_with_pressure_meV_per_GPa": -59.7, "gap_slope_with_log_volume_eV": 2.04, "least_direct_gap_slope_with_log_volume_eV": -0.87, "hydrostatic_bulk_modulus_GPa": 34.2}, "ground_state": {"method": "r²SCAN+rVV10", "program": "dft", "energy_above_hull_meV_per_atom": 30, "band_gap_eV": 0.97, "band_gap_with_spin_orbit_eV": 0.78, "magnetic_order": "none"}, "notes_on_the_results": {"notes": ["With 2% less and more volume (steps of 0.02 in ln V), and the shape and atoms relaxed, the pressure changes by +0.76 and −0.61 GPa, which is a bulk modulus of 34.2 GPa. Each 1% of volume changes a by 0.16% and c by 0.68%.", "The r²SCAN+rVV10 gap changes by −41 meV when squeezed and by +41 meV when stretched, so dE/d ln V is 2.04 eV and dE/dP is −59.7 meV per GPa.", "The least direct gap changes by +16 meV when squeezed and by −18 meV when stretched, so its dE/d ln V is −0.87 eV and its dE/dP is 25.3 meV per GPa.", "A slope of under 1 eV in the volume is within the method's error, so even its sign is unsure.", "The remaining notes are on the crystal's structure and ground state.", "The crystal lies 30 meV per atom above another structure of this formula, one from the Materials Project in space group Pmn2_1."]}, "run_times": {"this_property": ["r²SCAN+rVV10 relaxation in a fixed cell, 7 runs (6 atoms, 363 k-points): from 10 s (1 step) to 44 s (4 steps) on 4 vCPUs, summing to 3.3 min.", "r²SCAN+rVV10 single point with band energies, 3 runs (6 atoms, bands at 27 k-points): from 6 s (243 k-points) to 8 s (98 k-points) on 4 vCPUs, summing to 21 s.", "Together these used 15 vCPU-minutes."]}}